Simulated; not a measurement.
{"material": "amorphous SiO₂/largely crystalline HfO₂ with an oxide layer of 50% Lu and 50% Sc", "family": "dipole layers between amorphous silica and largely crystalline hafnia", "design": {"dopant": "Sc", "codopant": "Lu", "share": 50}, "added_cations_1e14_per_cm2": {"Lu": 3.63, "Sc": 3.63}, "method": "Learned potentials made this structure. NEP89 quenched the two films, and PET-MAD relaxed them, and then, with every mass set to 25 u, melted the middle of the stack at 5000 K, held it at 3200 K for 4.5 ps, cooled it to 1400 K in 9 ps and then to 100 K, and relaxed it. r²SCAN at 500 eV (PAW, Γ point, dipole correction) then relaxed it for up to 12 steps, towards 0.12 eV/Å. Atoms tagged 0 stayed where the potentials put them, and those tagged 2 moved as one body. The undoped stacks' and crystalline oxides' values were calculated beforehand in the DFT code, with the same PAW files. A threshold shift is the vacuum step of a blank, which is the same stack with a layer of HfO₂, less this stack's.", "check_against_measurements": "This method missed its check: for six elements, differences between mean shifts were 0.32 V off, where 0.25 was allowed and predicting no change gives 0.44. That supports a large change's direction, and not its size. The other quantities are unchecked. No measured shift was compared for Lu. Measured with Sc alone, in other stacks: −0.05 V for a whole film of its oxide, with fixed charge taken out (Adachi et al., ECS Transactions 11(4), 157, 2007).", "limits": "There is no silicon channel, gate metal or fixed charge, and the layer was put at the interface by hand. The potentials have no explicit long-range electrostatics. PET-MAD's energies favour large dipoles more than r²SCAN's do, so it probably exaggerates differences between layers. The slab's free faces can set its gap. The melt's height is fixed by an assumed volume for each oxide, which the added thickness mostly repeats.", "note": "This is one small glass. Its step scatters from glass to glass by 0.6 to 1.2 V, depending on the layer, so only the mean of many is a prediction. A state's shares are as the DFT code divides it among the atoms, and another division would give other shares.", "zero_of_the_shifts": "The blank only adds HfO₂ to HfO₂, which should shift nothing, yet its vacuum step lies 0.26 ± 0.05 V from that of the stack with no layer, for an unknown cause. So the zero of these shifts is unsure by about that much, and those from the blank were mostly more negative than the measured ones. This layer's mean shift is negative from the blank and positive from the stack with no layer, so the calculation doesn't show which way it moves a threshold.", "threshold_shift_of_all_cells_V": {"mean": -0.151, "standard_error": 0.079, "cells": 128, "mean_from_the_stack_with_no_layer": 0.113}, "r2SCAN": {"vacuum_step_hafnia_less_silica_eV": 0.082, "slab_gap_eV": 3.736, "highest_filled_state_shares": {"Si": 0.0, "O": 0.88, "Hf": 0.0, "Lu": 0.11, "Sc": 0.01}, "lowest_empty_state_shares": {"Si": 0.29, "O": 0.68, "Hf": 0.0, "Lu": 0.01, "Sc": 0.01}, "threshold_shift_V": -2.104, "largest_force_left_eV_per_angstrom": 0.085, "dopants": {"Lu": {"effective_coordination_number": 4.34, "oxygen_bond_angstrom": 2.173, "share_of_its_oxygens_on_Si": 0.6, "share_of_its_oxygens_on_Hf": 0.27}, "Sc": {"effective_coordination_number": 4.65, "oxygen_bond_angstrom": 2.085, "share_of_its_oxygens_on_Si": 0.59, "share_of_its_oxygens_on_Hf": 0.41}}, "Si_O_Si_bridges": 40, "oxygens_on_one_Si": 16, "O_O_bonds": 0}, "structure_from_the_learned_potentials": {"cell_angstrom": [10.5, 10.5, 29.0], "elements": "Si O Si O Si O Si Si O O O Si O Si O O O Si O O O O Si O Si O O O O Si O O O O O O Si Si Si Si Si O O O O O Si O O O O O O O O O Si O O O Si Si O O O Si O Si O O Si Si O O Hf Hf O O Hf O Hf O O O O Hf Hf O Hf O Hf O O Hf O O O O O Hf O Hf O O O O Hf O O O O Hf O O Hf O O Hf Hf O O Hf O Hf Hf O Hf O O O Hf O O O Hf O O O O O O Hf Hf O Lu O O Sc Lu O Lu Sc Sc O O O O O O Sc Lu O O O", "tags": "01010000111111011111110110011001001011101000011110000010000101001101001012122112212112211222111221112121111122121111221112221212122122122212122211111111111111111111", "positions_angstrom": [[3.743, 9.258, 7.321], [4.55, 4.555, 13.393], [0.996, 9.025, 6.48], [1.205, 1.039, 12.306], [5.669, 6.847, 7.487], [3.729, 0.395, 7.534], [1.188, 6.043, 6.16], [9.689, 3.949, 5.929], [2.28, 8.389, 13.819], [8.488, 7.858, 10.708], [7.563, 3.581, 12.471], [8.736, 1.6, 9.366], [0.85, 7.715, 10.227], [1.833, 4.666, 10.91], [6.398, 7.084, 8.912], [2.982, 6.408, 15.086], [5.712, 3.538, 10.664], [2.968, 5.2, 16.219], [0.462, 4.73, 9.976], [9.508, 0.854, 10.612], [1.439, 8.407, 16.151], [1.581, 3.476, 12.047], [3.985, 4.706, 6.282], [0.015, 6.46, 14.984], [2.457, 2.095, 12.379], [5.349, 4.508, 5.356], [6.988, 3.467, 7.189], [8.328, 3.081, 9.989], [10.329, 9.335, 11.996], [10.188, 5.199, 8.594], [9.614, 4.097, 7.556], [4.147, 8.504, 16.023], [8.946, 6.193, 8.879], [3.477, 3.138, 6.52], [2.098, 5.865, 11.951], [4.702, 2.614, 8.602], [8.088, 4.046, 13.935], [2.794, 8.078, 15.325], [4.271, 3.077, 10.112], [4.295, 1.884, 7.217], [7.25, 3.879, 10.94], [2.595, 9.152, 6.172], [4.532, 5.652, 7.532], [8.241, 4.316, 5.223], [0.747, 9.041, 8.09], [3.155, 4.279, 10.027], [10.105, 7.865, 11.286], [5.777, 7.364, 12.654], [9.585, 10.095, 18.26], [8.18, 1.117, 6.185], [0.695, 7.567, 5.813], [9.844, 1.242, 8.194], [0.072, 10.287, 5.991], [0.232, 5.026, 5.342], [1.532, 10.222, 10.187], [2.716, 5.594, 5.756], [6.854, 4.629, 6.038], [5.634, 1.477, 6.405], [7.288, 1.22, 8.596], [3.57, 2.007, 11.152], [9.772, 1.103, 6.543], [8.171, 9.439, 15.534], [5.046, 8.304, 6.984], [3.22, 8.6, 8.714], [7.407, 5.516, 10.83], [7.731, 6.704, 9.773], [6.85, 6.189, 6.548], [1.688, 8.845, 9.353], [0.929, 5.877, 7.771], [10.278, 2.436, 5.745], [0.372, 0.188, 11.24], [7.044, 1.832, 7.1], [4.542, 6.646, 18.215], [3.047, 3.048, 21.764], [5.273, 1.531, 18.186], [1.798, 6.54, 23.35], [5.901, 4.794, 23.774], [1.512, 2.966, 18.034], [3.021, 10.017, 19.615], [0.652, 4.791, 23.777], [1.799, 3.042, 23.35], [4.217, 1.28, 20.042], [8.296, 3.042, 21.764], [6.669, 3.1, 17.956], [9.379, 2.741, 18.138], [9.71, 8.29, 22.246], [7.048, 3.042, 23.351], [0.313, 1.437, 16.3], [2.746, 3.113, 19.745], [0.654, 8.291, 23.771], [4.461, 8.294, 22.246], [5.575, 10.044, 21.961], [4.266, 4.882, 20.127], [5.558, 4.828, 18.388], [7.897, 5.647, 14.24], [0.654, 1.293, 23.773], [8.295, 6.545, 21.764], [9.427, 1.3, 20.177], [1.715, 8.102, 19.287], [5.502, 8.335, 17.588], [3.094, 4.796, 23.722], [8.214, 6.561, 19.486], [0.324, 6.539, 21.961], [4.184, 3.201, 18.389], [4.509, 4.686, 16.35], [4.077, 8.3, 20.188], [8.193, 9.949, 19.711], [6.976, 1.065, 19.371], [0.326, 3.043, 21.96], [3.045, 10.042, 21.763], [9.435, 8.537, 16.17], [9.711, 4.79, 22.247], [1.672, 4.869, 19.865], [7.003, 8.388, 19.149], [0.325, 1.258, 18.528], [1.719, 10.298, 18.008], [8.345, 1.296, 23.722], [1.797, 10.041, 23.348], [0.375, 8.58, 17.855], [1.706, 1.314, 20.014], [9.64, 3.557, 14.071], [9.711, 1.293, 22.246], [5.903, 1.292, 23.776], [7.047, 6.543, 23.349], [8.007, 2.968, 19.59], [3.096, 8.292, 23.721], [2.991, 6.539, 19.607], [3.095, 1.294, 23.716], [9.383, 8.243, 20.15], [8.342, 4.794, 23.719], [4.461, 4.794, 22.247], [9.461, 4.738, 19.902], [8.346, 8.293, 23.722], [8.295, 10.044, 21.765], [0.249, 4.651, 18.26], [5.575, 3.043, 21.962], [3.046, 6.543, 21.764], [5.904, 8.295, 23.773], [6.973, 4.84, 19.855], [0.322, 10.042, 21.96], [2.08, 4.066, 15.41], [4.463, 1.292, 22.245], [7.049, 10.043, 23.351], [5.574, 6.545, 21.959], [5.086, 3.204, 14.827], [9.877, 6.665, 18.095], [10.006, 6.859, 12.518], [8.825, 6.255, 16.221], [3.966, 6.424, 13.014], [7.196, 6.172, 17.647], [0.767, 4.933, 13.831], [9.078, 2.365, 16.021], [0.12, 8.245, 14.329], [7.243, 3.192, 15.017], [6.856, 8.851, 16.255], [8.378, 8.76, 14.021], [4.43, 1.659, 16.315], [4.644, 10.026, 18.249], [2.13, 5.682, 17.527], [7.596, 7.224, 12.942], [2.306, 1.966, 15.945], [8.283, 0.527, 15.627], [9.656, 4.532, 16.545], [3.072, 2.01, 13.854]]}, "structure_after_r2SCAN": {"cell_angstrom": [10.5, 10.5, 29.0], "elements": "Si O Si O Si O Si Si O O O Si O Si O O O Si O O O O Si O Si O O O O Si O O O O O O Si Si Si Si Si O O O O O Si O O O O O O O O O Si O O O Si Si O O O Si O Si O O Si Si O O Hf Hf O O Hf O Hf O O O O Hf Hf O Hf O Hf O O Hf O O O O O Hf O Hf O O O O Hf O O O O Hf O O Hf O O Hf Hf O O Hf O Hf Hf O Hf O O O Hf O O O Hf O O O O O O Hf Hf O Lu O O Sc Lu O Lu Sc Sc O O O O O O Sc Lu O O O", "tags": "01010000111111011111110110011001001011101000011110000010000101001101001012122112212112211222111221112121111122121111221112221212122122122212122211111111111111111111", "positions_angstrom": [[3.743, 9.258, 7.321], [4.481, 4.52, 13.248], [0.996, 9.025, 6.48], [1.176, 1.034, 12.273], [5.669, 6.847, 7.487], [3.729, 0.395, 7.534], [1.188, 6.043, 6.16], [9.689, 3.949, 5.929], [2.167, 8.388, 13.73], [8.464, 7.889, 10.662], [7.501, 3.517, 12.413], [8.731, 1.596, 9.366], [0.828, 7.702, 10.194], [1.818, 4.65, 10.864], [6.398, 7.084, 8.912], [2.833, 6.348, 14.95], [5.687, 3.586, 10.604], [2.867, 5.15, 16.098], [0.437, 4.692, 9.954], [9.483, 0.824, 10.597], [1.344, 8.346, 16.074], [1.566, 3.461, 11.986], [3.985, 4.706, 6.282], [-0.101, 6.456, 14.9], [2.433, 2.086, 12.326], [5.349, 4.508, 5.356], [6.988, 3.467, 7.189], [8.322, 3.082, 9.958], [10.307, 9.304, 11.969], [10.188, 5.199, 8.594], [9.614, 4.097, 7.556], [4.059, 8.4, 15.887], [8.946, 6.193, 8.879], [3.477, 3.138, 6.52], [2.069, 5.872, 11.864], [4.702, 2.614, 8.602], [8.015, 4.026, 13.864], [2.678, 8.025, 15.222], [4.25, 3.086, 10.095], [4.295, 1.884, 7.217], [7.23, 3.878, 10.9], [2.595, 9.152, 6.172], [4.532, 5.652, 7.532], [8.241, 4.316, 5.223], [0.747, 9.041, 8.09], [3.117, 4.262, 9.952], [10.079, 7.841, 11.251], [5.736, 7.313, 12.466], [9.469, 10.066, 18.136], [8.18, 1.117, 6.185], [0.695, 7.567, 5.813], [9.844, 1.242, 8.194], [0.072, 10.287, 5.991], [0.232, 5.026, 5.342], [1.518, 10.21, 10.178], [2.716, 5.594, 5.756], [6.854, 4.629, 6.038], [5.634, 1.477, 6.405], [7.288, 1.22, 8.596], [3.551, 1.994, 11.102], [9.772, 1.103, 6.543], [8.053, 9.411, 15.436], [5.046, 8.304, 6.984], [3.22, 8.6, 8.714], [7.428, 5.509, 10.812], [7.729, 6.707, 9.767], [6.85, 6.189, 6.548], [1.685, 8.832, 9.355], [0.929, 5.877, 7.771], [10.278, 2.436, 5.745], [0.348, 0.16, 11.228], [7.044, 1.832, 7.1], [4.431, 6.593, 18.082], [2.925, 3.003, 21.618], [5.168, 1.489, 18.062], [1.676, 6.495, 23.204], [5.779, 4.749, 23.628], [1.408, 2.919, 17.89], [2.912, 9.966, 19.472], [0.529, 4.746, 23.631], [1.676, 2.997, 23.204], [4.104, 1.239, 19.896], [8.174, 2.996, 21.619], [6.564, 3.065, 17.832], [9.284, 2.706, 18.006], [9.588, 8.245, 22.1], [6.926, 2.997, 23.205], [0.199, 1.394, 16.157], [2.635, 3.074, 19.604], [0.532, 8.246, 23.625], [4.338, 8.249, 22.1], [5.453, 9.999, 21.815], [4.139, 4.836, 19.982], [5.45, 4.786, 18.269], [7.803, 5.624, 14.143], [0.531, 1.247, 23.627], [8.173, 6.5, 21.618], [9.306, 1.263, 20.035], [1.608, 8.068, 19.173], [5.389, 8.284, 17.493], [2.972, 4.75, 23.577], [8.102, 6.518, 19.363], [0.202, 6.494, 21.815], [4.071, 3.159, 18.246], [4.414, 4.658, 16.209], [3.98, 8.256, 20.029], [8.071, 9.91, 19.578], [6.872, 1.014, 19.21], [0.204, 2.997, 21.814], [2.922, 9.996, 21.617], [9.33, 8.529, 16.075], [9.589, 4.745, 22.101], [1.542, 4.824, 19.728], [6.886, 8.344, 19.031], [0.211, 1.216, 18.414], [1.603, 10.259, 17.874], [8.223, 1.251, 23.576], [1.675, 9.996, 23.202], [0.242, 8.539, 17.775], [1.587, 1.278, 19.886], [9.569, 3.557, 13.971], [9.589, 1.248, 22.101], [5.78, 1.247, 23.63], [6.924, 6.498, 23.203], [7.9, 2.936, 19.454], [2.973, 8.247, 23.575], [2.871, 6.492, 19.472], [2.973, 1.249, 23.57], [9.282, 8.202, 19.989], [8.22, 4.748, 23.573], [4.338, 4.748, 22.101], [9.337, 4.689, 19.755], [8.224, 8.248, 23.577], [8.173, 9.999, 21.619], [0.139, 4.61, 18.126], [5.452, 2.998, 21.816], [2.923, 6.498, 21.618], [5.781, 8.25, 23.627], [6.851, 4.802, 19.736], [0.2, 9.996, 21.815], [1.986, 4.006, 15.306], [4.341, 1.247, 22.099], [6.927, 9.998, 23.206], [5.452, 6.499, 21.813], [4.989, 3.154, 14.707], [9.774, 6.614, 17.964], [9.946, 6.786, 12.424], [8.705, 6.235, 16.121], [3.926, 6.41, 12.934], [7.088, 6.136, 17.532], [0.686, 4.952, 13.762], [8.98, 2.334, 15.919], [0.028, 8.25, 14.293], [7.157, 3.177, 14.933], [6.755, 8.785, 16.151], [8.292, 8.743, 13.921], [4.353, 1.62, 16.193], [4.524, 9.984, 18.098], [2.034, 5.637, 17.402], [7.544, 7.2, 12.85], [2.205, 1.904, 15.875], [8.136, 0.498, 15.531], [9.521, 4.503, 16.418], [3.063, 1.99, 13.785]]}, "run_times": ["melt and quench of 2 cells with the learned potential PET-MAD, 64 runs (164 atoms): 2,068 to 5,318 s each on 4 vCPUs (AMD EPYC, Intel Xeon).", "r²SCAN relaxation, 128 runs (164 atoms): 130 to 958 s each on 16 vCPUs (AMD EPYC, Intel Xeon).", "HSE06 single point, 4 runs (164 atoms): 495 to 709 s each on 16 vCPUs (AMD EPYC)."]}